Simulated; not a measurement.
{"formula": "Sr2TaN3", "space_group": "C2/c", "property": "point defect", "of": {"defect": "interstitial Sr"}, "method": {"name": "HSE06 supercell at one k-point, with the atoms held where r²SCAN left them after a search in PBEsol, and corrected for its size", "program": "VASP 6.6.1, with our DFT code for the band gap and the permittivities, and pydefect 0.10.1 for the correction", "known_error": "This sort of defect wasn't checked systematically, but donors' levels deeper than 0.1 eV were 0.3 eV from measured ones on average, and anion vacancies' 0.5 eV."}, "notes": ["Charges from +2 to 0 were calculated, in a supercell of 72 atoms whose images lie 10.6 Å apart. There, at one mean-value k-point, away from Γ, VASP relaxed seven defect structures with PBEsol, and then, with r²SCAN, the best at each charge that the defect held. A relaxation stops, often at its first step in the second functional, once it is predicted to gain under 4 meV more in the first or 8 meV in the second, and that gain is counted. One that runs out of steps may have up to 50 meV left. The size correction (after Kumagai and Oba) uses a static permittivity of 12.4 to 15.8 by axis.", "VASP then ran HSE06 on three of the defect's structures and on the perfect cell, with the atoms held. Those are the states that were stable in r²SCAN or might become so, and the hybrid hasn't tested any other charge. The valence-band top is the perfect cell's highest level, moved by r²SCAN's step from its k-point to the true top, and the gap of 3.5 eV is HSE06's by our DFT code. These values leave out spin–orbit coupling, which hardly changes the ground state's gap.", "Only its likeliest places were calculated, so a lower one may have been missed. Only the nearest neighbours are listed, so longer bonds may be left out.", "The remaining notes are on the crystal's structure and ground state.", "The gap in r²SCAN is typically 20 to 30% too narrow, by our tests."], "caution": "Some of these results are doubtful; see the notes after them.", "structure": {"cell": {"a": 6.014, "b": 11.276, "c": 12.593, "beta": 92.23}, "sites": [["Sr", "8f", 0.2309, 0.116, 0.4234], ["Sr", "8f", 0.2445, 0.2013, 0.8594], ["Ta", "8f", 0.2347, 0.4982, 0.3364], ["N", "4e", 0, 0.5822, 0.25], ["N", "4e", 0, 0.9999, 0.25], ["N", "8f", 0.1714, 0.3373, 0.3745], ["N", "8f", 0.2117, 0.0934, 0.0411]], "relaxed_in": "r²SCAN", "starting_structure": "a measured one from the Crystallography Open Database"}, "values": {"host_band_gap_eV": 3.51, "stable_charges": [2, 1, 0], "further_charges_may_be_stable": true, "transition_levels": [{"charges": "+2/+1", "above_valence_band_eV": 2.46, "below_conduction_band_eV": 1.06}, {"charges": "+1/0", "above_valence_band_eV": 2.72, "below_conduction_band_eV": 0.8}]}, "ground_state": {"method": "r²SCAN", "program": "our DFT code", "energy_above_hull_meV_per_atom": 0, "magnetic_order": "none"}, "notes_on_the_results": {"notes": ["As the Fermi level rises through the gap, the defect's charge goes from +2 to +1, then 0. (+2/+1) lies 2.46 eV above the valence-band top and 1.06 eV below the conduction-band bottom. (+1/0) lies 2.72 eV above the valence-band top and 0.80 eV below the conduction-band bottom. No negative state was found to be stable in the gap.", "Counting from the valence-band top, the study from r²SCAN's energies, in the same gap, has (+2/+1) at 2.39 eV; (+1/0) at 2.72 eV.", "At a charge of +2, it has 3 N at 2.37 to 2.62 Å, and 2 Sr atoms have moved 0.8 Å away from it. At a charge of +1, with one unpaired electron and 48% of the atoms' spin on one Ta and two Sr, it has 4 N at 2.35 to 2.82 Å, and one Sr atom has moved 1.0 Å away from it. At a charge of 0, it has 4 N at 2.34 to 2.82 Å, and one Sr atom has moved 1.0 Å away from it.", "No run was made at a negative charge, since the search stops where PBEsol shows no level of the defect's own for more electrons, so such a state isn't ruled out.", "HSE06 often makes so wide a gap too narrow, by a few tenths of an eV or, in the widest, by over 2 eV, so levels may lie further from one edge or both than is given, and one just inside the true gap may be missed.", "The remaining notes are on the crystal's structure and ground state.", "An estimate puts this formula's other structure higher. It rests on a stored DFT result in our DFT code's r²SCAN+rVV10, shifted by a fit to the scale of our DFT code's r²SCAN. Only the shift depends on a structure that a learned potential relaxed."]}, "run_times": {"this_property": ["Our DFT code, r²SCAN single point (24 atoms, 24 k-points): 18 s on 4 vCPUs (AMD EPYC).", "Our DFT code, HSE06 single point with band energies (24 atoms, 24 k-points, bands at 6 k-points): 3.8 min on 16 vCPUs (AMD EPYC).", "Our DFT code, r²SCAN single point with band energies (24 atoms, 50 k-points, bands at 4 k-points): 10 s on 16 vCPUs (AMD EPYC).", "Our DFT code, r²SCAN DFPT Γ-point phonons, permittivity and Born charges with their ground state (24 atoms, 40 k-points, further k-points of its own for the field's response): 67 s on 16 vCPUs (AMD EPYC).", "pydefect, finite-size charge corrections, 9 runs: 2 to 4 s each on 4 vCPUs, summing to 23 s.", "Its runs, timed or not, include those on the perfect crystal, and the semilocal search for the defect's structures."]}}